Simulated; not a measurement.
{"formula": "BaSr2(AsO4)2", "space_group": "R-3m", "property": "elastic stiffness", "method": {"name": "r²SCAN, from the stresses under strains of about 1% with the atoms relaxed, at 0 K", "program": "dft", "known_error": "In our tests of r²SCAN on semiconductors and insulators without moments, the bulk modulus was typically 6% from the measured one (167 crystals), and the shear modulus 4%, mostly too high (57)."}, "notes": ["The constants are the independent ones, in Voigt's notation, with x along a and y in the plane of a and b.", "The first three moduli are a polycrystal's, as Hill's means of Reuss's and Voigt's bounds, and they give the sound speeds and the Debye temperature. The hydrostatic bulk modulus is a single crystal's, in the limit of zero pressure. The minimum conductivity is Cahill's estimate of what vibrations alone would carry in the same solid fully disordered, at high temperature, and isn't the crystal's.", "An elastically stable crystal can still have unstable vibrations.", "The remaining notes are on the crystal's structure and ground state.", "The gap in r²SCAN is typically 20 to 30% too narrow, by our tests."], "structure": {"cell": {"a": 5.638, "c": 20.449}, "sites": [["Ba", "3a", 0, 0, 0], ["Sr", "6c", 0, 0, 0.2048], ["As", "6c", 0, 0, 0.4092], ["O", "6c", 0, 0, 0.3265], ["O", "18h", 0.1629, 0.8371, 0.5625]], "relaxed_in": "r²SCAN", "starting_structure": "a calculated one, made by putting other elements into a structure from the Materials Project or the Crystallography Open Database and relaxing it with the learned potential PET-OMat"}, "values": {"bulk_modulus_GPa": 86.7, "shear_modulus_GPa": 42.0, "young_modulus_GPa": 108, "poisson_ratio": 0.29, "elastically_stable": true, "elastic_constants_GPa": {"C11": 133, "C12": 52.7, "C13": 57.7, "C33": 188, "C44": 40.0, "C14": -8.3}, "density_g_per_cm3": 5.23, "hydrostatic_bulk_modulus_GPa": 85.5, "bulk_modulus_bounds_GPa": [85.5, 87.9], "shear_modulus_bounds_GPa": [40.8, 43.2], "universal_anisotropy_index": 0.33, "bulk_over_shear_modulus": 2.07, "young_moduli_along_x_y_z_GPa": [102, 102, 153], "linear_compressibilities_along_x_y_z_per_TPa": [4.6, 4.6, 2.49], "longitudinal_sound_speed_km_per_s": 5.23, "transverse_sound_speed_km_per_s": 2.83, "mean_sound_speed_km_per_s": 3.16, "debye_temperature_K": 387, "minimum_lattice_thermal_conductivity_W_per_m_K": 1.0}, "ground_state": {"method": "r²SCAN", "program": "dft", "energy_above_hull_meV_per_atom": 10, "magnetic_order": "none"}, "run_times": {"this_property": ["r²SCAN relaxation in a fixed cell for the elastic constants, 4 runs (13 atoms, 108 k-points): from 14 s to 18 s (both of those: 5 steps) on 16 vCPUs (AMD EPYC), summing to 64 s.", "r²SCAN relaxation in a fixed cell for the elastic constants (13 atoms, 108 k-points, 3 steps): 17 s on 4 vCPUs (AMD EPYC).", "Together these used 18 vCPU-minutes."]}}